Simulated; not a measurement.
{"formula": "Nb14RhSn", "space_group": "Cmmm", "property": "Mössbauer parameters", "of": {"nucleus": "119Sn"}, "method": {"name": "r²SCAN", "program": "dft", "known_error": "In our tests its isomer shifts missed 27 measured ones by 0.12 mm/s on average, and its splittings were typically a quarter off, and too large for tin(II)."}, "notes": ["The parameters are for atoms at rest. Velocities are for the γ ray of 23.87 keV. The splitting has the sign of eQVzz, for the excited level's tabulated quadrupole moment Q of −132 mb (Stone, IAEA, INDC(NDS)-0833, 2021).", "The isomer shift is against CaSnO₃ or SnO₂, from the density at the nucleus by a straight line that is fitted to the measured shifts of 27 sites. How well it ranks similar crystals hasn't been tested.", "Spin–orbit coupling is left out, which can move the gradients at and beside Sn. In our tests it moved some heavy elements' by next to nothing, and Bi's in Bi₂Se₃ by over half.", "Where the asymmetry is near 1, the signs and Vzz's axis say little."], "values": {"sites": {"Sn": {"isomer_shift_mm_per_s": 1.54, "quadrupole_splitting_mm_per_s": 0.35, "Vzz_1e21_V_per_m2": -3.82, "asymmetry": 0.81, "Vzz_axis": "along b"}}}, "structure": {"cell": {"a": 6.783, "b": 9.243, "c": 9.142}, "sites": [["Nb", "2a", 0, 0, 0], ["Nb", "2b", 0.5, 0, 0], ["Nb", "4e", 0.25, 0.25, 0], ["Nb", "4f", 0.25, 0.25, 0.5], ["Nb", "8n", 0, 0.2448, 0.2558], ["Nb", "8o", 0.263, 0, 0.2491], ["Rh", "2c", 0.5, 0, 0.5], ["Sn", "2d", 0, 0, 0.5]], "relaxed_in": "r²SCAN", "starting_structure": "a calculated one from the Alexandria database"}, "ground_state": {"method": "r²SCAN", "program": "dft", "energy_above_hull_meV_per_atom": 51, "magnetic_order": "none"}, "notes_on_the_results": {"notes": ["By Löwdin's projections, Sn's valence shell holds 1.21 s and 3.03 p electrons, of which the p orbital along the axis of Vzz holds 1.02 electrons, and the two across it 1.00 each on average. These counts move charge from anions to cations, so they compare only between sites with like neighbours, and to about 0.03 electron. In our tests an imbalance of under 0.2 electron followed the gradient poorly. In a few test crystals an s electron was worth about +3.6 mm/s of shift, and a p electron −0.4."]}, "run_times": {"this_property": ["r²SCAN single point with electric field gradients, 2 runs (16 atoms): 13 s (360 k-points) and 24 s (847 k-points) on 16 vCPUs (AMD EPYC).", "r²SCAN single point (16 atoms, 768 k-points): 27 s on 16 vCPUs (AMD EPYC).", "Together these used 17 vCPU-minutes."]}}